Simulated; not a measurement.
{"formula": "Sr2ZnRhO6", "space_group": "P2_1/c", "property": "band gap", "method": {"name": "HSE06, without phonons or spin–orbit coupling", "program": "dft", "known_error": "In our one test on a magnet of a 4d or 5d metal HSE06's gap was about 2 eV wider than the measured one, and in 44 magnetic insulators of 3d metals it missed by 0.7 eV on average."}, "notes": ["Whether the gap is direct is judged in the zone of the magnetic cell, which is twice as large as the crystal's primitive cell and folds its bands.", "The remaining notes are on the crystal's structure and ground state.", "r²SCAN can choose the wrong magnetic order, or give one to a crystal that really has none."], "caution": "Some of these results are doubtful; see the notes after them.", "structure": {"cell": {"a": 5.596, "b": 5.562, "c": 9.65, "beta": 125.36}, "sites": [["Sr", "4e", 0.2528, 0.0212, 0.7498], ["Zn", "2a", 0, 0, 0], ["Rh", "2d", 0.5, 0, 0.5], ["O", "4e", 0.2047, 0.0048, 0.2582], ["O", "4e", 0.2622, 0.7168, 0.0281], ["O", "4e", 0.3124, 0.2314, 0.0275]], "relaxed_in": "r²SCAN", "starting_structure": "a calculated one from the Alexandria database"}, "values": {"band_gap_eV": 1.21, "gap_type": "direct", "least_direct_gap_eV": 1.21}, "ground_state": {"method": "r²SCAN", "program": "dft", "energy_above_hull_meV_per_atom": 0, "band_gap_eV": 0.49, "magnetic_order": "antiferromagnetic"}, "notes_on_the_results": {"notes": ["HSE06 can hold up moments and open a false gap in a compound of a 4d or 5d metal that is really a metal, as many ruthenates and molybdates are.", "The remaining notes are on the crystal's structure and ground state.", "The ground state leaves out spin–orbit coupling, which is strong on Rh, and can change or remove the moments, and with them the order and any gap."]}, "run_times": {"this_property": ["HSE06 single point with band energies (40 atoms, 16 k-points, bands at 1 k-point, spin-polarised): 63 s on 32 vCPUs (AMD EPYC)."]}}